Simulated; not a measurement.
{"formula": "Bi3Ru3O11", "space_group": "Pn-3", "property": "surface energy and work function", "of": {"face": "(1 0 0)", "terminations": ["2 O, with 2 Bi at 0.34 Å, 2 O at 0.68 Å and O at 1.18 Å beneath it as cut", "O, with 2 O at 0.10 Å beneath it as cut"]}, "method": {"name": "r²SCAN on a slab", "program": "dft"}, "notes": ["The slab's two sides differ, so its energy and stress are their means, and any pair of numbers is in the order of the terminations.", "The slab is bare and stoichiometric. A learned potential (PET-OMat) chose its cut and starting positions, from which r²SCAN relaxed it, with its middle held.", "The values leave out spin–orbit coupling.", "The remaining notes are on the crystal's structure and ground state.", "Without a U, r²SCAN can turn an insulating oxide or halide with moments into a metal.", "The magnetic orders were compared without spin–orbit coupling, which is strong on Ru, and can change which is lowest.", "r²SCAN can give a metal moments that are too large, or that the real one lacks, and can choose the wrong order."], "caution": "Some of these results are doubtful; see the notes after them.", "structure": {"origin_choice": 2, "cell": {"a": 9.312}, "sites": [["Bi", "4b", 0, 0, 0], ["Bi", "8e", 0.3837, 0.3837, 0.3837], ["Ru", "12g", 0.113, 0.75, 0.25], ["O", "8e", 0.1475, 0.1475, 0.1475], ["O", "12f", 0.59, 0.25, 0.25], ["O", "24h", 0.0364, 0.1002, 0.7561]], "relaxed_in": "r²SCAN", "starting_structure": "a measured one from the Crystallography Open Database", "slab": {"atoms": 136, "thickness_A": 18.6, "surface_cell": {"a": 9.31, "b": 9.31, "gamma": 89.9}}}, "values": {"mean_surface_energy_J_per_m2": null, "work_function_eV": null}, "ground_state": {"method": "r²SCAN", "program": "dft", "energy_above_hull_meV_per_atom": 0, "magnetic_order": "ferrimagnetic", "kind_of_order_is_decided_in_this_method": false}, "notes_on_the_results": {"notes": ["The slab, or the cell that it's set against, may not have kept the crystal's state of spins and orbitals. So its figures are unreliable, and none is given as a value.", "The cut breaks 11.5 Bi–O (2.38 to 2.63 Å) and 4.6 Ru–O (1.96 to 2.01 Å) bonds per nm², besides 6.9 Bi–O (2.77 to 2.83 Å) contacts, for the two new faces together.", "The remaining notes are on the crystal's structure and ground state.", "The magnetic order is undecided, since the lowest states are too close to rank with confidence.", "In its magnetic order, a distortion shifts atoms by up to 0.03 Å, which is averaged out in the structure that is given."], "on_the_method": {"known_error": "None applies, since it gives no value."}}, "run_times": {"this_property": ["The learned potential PET-OMat, first guess at the structure, which DFT may not use (68 atoms): 16 s on 4 vCPUs (AMD EPYC).", "The learned potential PET-OMat, screening and relaxations of candidate slabs, 6 runs: from 7 s (at most 96 atoms) to 7.7 min (at most 149 atoms, 3 faces) on 16 vCPUs (AMD EPYC), summing to 19 min.", "r²SCAN relaxation in a fixed cell (136 atoms, 16 k-points, spin-polarised, cell with vacuum, 19 steps): 28 min on 32 vCPUs (AMD EPYC).", "r²SCAN relaxation in a fixed cell, 4 runs (136 atoms, spin-polarised, cell with vacuum): from 20 min (9 k-points, 14 steps) to 70 min (12 k-points, 33 steps) on 16 vCPUs (AMD EPYC), summing to 3.0 h.", "r²SCAN single point, 4 runs (136 atoms, spin-polarised, cell with vacuum): from 12 min (36 k-points) to 16 min (30 k-points) on 32 vCPUs (AMD EPYC), summing to 55 min.", "r²SCAN single point, 4 runs (spin-polarised): from 7.2 min (68 atoms, 252 k-points) to 15 min (136 atoms, 25 k-points, cell with vacuum) on 16 vCPUs (AMD EPYC), summing to 40 min.", "Together these used 108 vCPU-hours.", "These runs were for 5 cuts of its faces together."]}}